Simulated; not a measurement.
{"formula": "K2TiTeO6", "space_group": "R3", "property": "spin–orbit splittings at the band edges", "method": {"name": "r²SCAN with spin–orbit coupling", "program": "dft", "known_error": "In our tests on 11 semiconductors with no atom heavier than tellurium, r²SCAN's split-off energies were typically 5% under the measured ones (in Carrier and Wei, arXiv:cond-mat/0403409), while its gaps are usually too narrow, and its spin splittings have had only one test against measurement (Sakano et al., arXiv:1205.3005)."}, "notes": ["The bands, and so the gap, were made self-consistent with spin–orbit coupling, with no atom moved.", "Coordinates of k are in the reciprocal axes of the conventional cell.", "The remaining notes are on the crystal's structure and ground state.", "The gap in r²SCAN is typically 20 to 30% too narrow, by our tests."], "structure": {"cell": {"a": 5.314, "c": 18.07}, "sites": [["K", "3a", 0, 0, 0], ["K", "3a", 0, 0, 0.2816], ["Ti", "3a", 0, 0, 0.4779], ["Te", "3a", 0, 0, 0.8022], ["O", "9b", -0.0003, 0.407, 0.0771], ["O", "9b", 0.074, 0.7296, 0.5334]], "relaxed_in": "r²SCAN", "starting_structure": "a calculated one, made by putting other elements into a structure from the Materials Project or the Crystallography Open Database and relaxing it with the learned potential PET-OMat"}, "values": {"r²SCAN_gap_without_the_coupling_eV": 2.95, "r²SCAN_gap_with_the_coupling_eV": 2.95, "valence_top_at": "near k = (0, 0.46, 0.54)", "conduction_bottom_at": "Γ", "valence_spin_splitting_meV": 3, "conduction_spin_splitting_meV": 0, "conduction_spin_splitting_coefficient_α_eV_Å": "under 0.05"}, "ground_state": {"method": "r²SCAN", "program": "dft", "energy_above_hull_meV_per_atom": 0, "magnetic_order": "none"}, "notes_on_the_results": {"notes": ["Without the coupling, neither edge is a threefold level that lies clear of the other bands, so no split-off energy is given.", "Spins at the valence edge: the band's two branches lie 2.6 meV apart. The edge lies 0.169 Å⁻¹ from the zone-boundary point k = (0, 0.5, 1), where time reversal makes them meet, and 3.8 meV higher than the band there. That is more than the splitting, so the edge has been moved by something else, and no linear coefficient describes it.", "Spins at the conduction edge: the band's two branches lie within 1 meV of each other. Near Γ they have no splitting that is linear in k, or one with a coefficient under 0.05 eV Å. The fit gives about 0.011, which is too small to be resolved here."]}, "run_times": {"this_property": ["r²SCAN+SOC single point with band energies (10 atoms, 81 k-points, with a search for the band edges over many further k-points): 19 s on 16 vCPUs (AMD EPYC)."]}}